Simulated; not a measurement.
{"formula": "La4ZnIn3", "space_group": "P4/mmm", "property": "surface energy and work function", "of": {"face": "(1 0 0)", "termination": "half a plane of La, with ZnIn3 at 1.92 Å beneath it as cut"}, "method": {"name": "r²SCAN on a slab", "program": "dft", "known_error": "In our r²SCAN tests, work functions were 0.2 eV too low on average and up to 0.7 (37 faces of 16 crystals), and five elements' mean surface energies within 21% of measurement; compounds' are untested."}, "notes": ["The surface stress is rough: in our test on one face of a metal, it went from 0.8 to 1.9 N/m with the mesh and the thickness.", "The cut leaves half of one plane on each side, and a face that ends in a whole plane can have very different values.", "The cut breaks 19.3 La–In (3.42 to 3.45 Å), 8.0 La–La (3.55 to 3.84 Å) and 6.4 La–Zn (3.24 Å) bonds per nm², for the two new faces together.", "The slab is bare and stoichiometric. A learned potential (PET-OMat) chose its cut and starting positions, from which r²SCAN relaxed it, with its middle held. A reconstruction may have been missed, and no other thickness was tried."], "structure": {"cell": {"a": 3.839, "c": 16.189}, "sites": [["La", "2g", 0, 0, 0.1095], ["La", "2g", 0, 0, 0.3698], ["Zn", "1c", 0.5, 0.5, 0], ["In", "1d", 0.5, 0.5, 0.5], ["In", "2h", 0.5, 0.5, 0.2378]], "relaxed_in": "r²SCAN", "starting_structure": "a calculated one from the Alexandria database", "slab": {"atoms": 24, "thickness_A": 11.5, "surface_cell": {"a": 3.84, "b": 16.19, "gamma": 90.0}}}, "values": {"surface_energy_J_per_m2": 1.16, "work_function_eV": 2.59, "tensile_surface_stress_averaged_over_directions_N_per_m": 0.7, "outer_atoms_move_out_from_slab_middle_A": {"La": -0.3}}, "ground_state": {"method": "r²SCAN", "program": "dft", "energy_above_hull_meV_per_atom": 18, "magnetic_order": "none"}, "notes_on_the_results": {"notes": ["Another cut of this face gives 1.11 J/m², as the mean of its two sides.", "Another cut of this face gives 1.07 J/m², as the mean of its two sides."]}, "run_times": {"this_property": ["The learned potential PET-OMat, first guess at the structure, which DFT may not use (8 atoms): 8 s on 4 vCPUs (AMD EPYC).", "The learned potential PET-OMat, screening and relaxations of candidate slabs, 3 runs (at most 112 atoms): from 32 s (1 face) to 5.5 min (15 faces) on 16 vCPUs (AMD EPYC), summing to 6.8 min.", "r²SCAN relaxation in a fixed cell, 6 runs (cell with vacuum): from 13 s (8 atoms, 100 k-points, 4 steps) to 1.8 min (24 atoms, 30 k-points, 5 steps) on 16 vCPUs (Intel Xeon), summing to 5.5 min.", "r²SCAN single point, 6 runs: from 10 s (8 atoms, 1,125 k-points) to 2.2 min (24 atoms, 60 k-points, cell with vacuum) on 16 vCPUs (Intel Xeon), summing to 7.2 min.", "r²SCAN single point, 3 runs (8 atoms): from 41 s (225 k-points, cell with vacuum) to 1.7 min (960 k-points) on 4 vCPUs (Intel Xeon), summing to 3.1 min.", "Together these used 5.4 vCPU-hours.", "These runs were for 6 cuts of its faces together."]}}